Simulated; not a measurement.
{"formula": "RbTl2GaF6", "space_group": "P2_1/c", "property": "Bader charges", "method": {"name": "r²SCAN, with Bader's analysis of the density", "program": "our DFT code", "known_error": "In our tests on over 100 crystals, our DFT code's and VASP's mean charges of an element differed by 0.01 e in the median, and by about 0.3 e at most, in perchlorates, where our DFT code's match a calculation with all the electrons."}, "notes": ["A Bader charge is not an oxidation state: in a salt it's usually smaller, and in an alloy it also counts how the atoms share the space.", "Our own script averages the atoms' charges, and gives any maximum of the density on a bond between two like atoms of a non-metal or metalloid to those atoms.", "The values leave out spin–orbit coupling.", "The remaining notes are on the crystal's structure and ground state.", "Without spin–orbit coupling, the gap in r²SCAN of a halide of Tl or Pb is typically about 10% too narrow.", "With spin–orbit coupling a gap in r²SCAN is usually too narrow, so it needn't be nearer the real one than the gap without."], "values": {"mean_charges_e": {"Rb": 0.9, "Tl": 0.87, "Ga": 2.18, "F": -0.81}, "mean_basin_volumes_Å3": {"Rb": 24.8, "Tl": 30.5, "Ga": 6.5, "F": 15.0}}, "structure": {"cell": {"a": 5.902, "b": 6.819, "c": 10.7, "beta": 122.06}, "sites": [["Rb", "2a", 0, 0, 0], ["Tl", "4e", 0.2455, 0.0367, 0.7333], ["Ga", "2d", 0.5, 0, 0.5], ["F", "4e", 0.2573, 0.0656, 0.2985], ["F", "4e", 0.2273, 0.6509, 0.0004], ["F", "4e", 0.3831, 0.2202, 0.5593]], "relaxed_in": "r²SCAN", "starting_structure": "a calculated one from the Alexandria database"}, "ground_state": {"method": "r²SCAN", "program": "our DFT code", "energy_above_hull_meV_per_atom": 8, "magnetic_order": "none"}, "run_times": {"this_property": ["Our DFT code, r²SCAN single point with Bader charges (20 atoms, 120 k-points): 12 s on 16 vCPUs (Intel Xeon)."]}}